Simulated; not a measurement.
{"formula": "Pd3P2S8", "space_group": "P-3m1", "property": "relaxed structure and ground state", "method": {"name": "rev-vdW-DF2", "program": "VASP 6.6.1", "in_general": "The crystal is relaxed with density functional theory in VASP, a plane-wave PAW code, using rev-vdW-DF2, a nonlocal van der Waals functional, with spin. DFT starts from a learned potential's guess (PET-MAD or PET-OMat) where that lies near the starting structure, and from the starting structure too where the guess goes far. A few collinear magnetic orders are tried wherever a moment survives, and the relaxation keeps the starting symmetry unless such an order lowers it. All this is at 0 K, for perfectly ordered crystals, without zero-point energy, spin–orbit coupling or a Hubbard U. VASP gives the energies, forces and stresses, and our own optimiser moves the atoms and the cell, with the stress corrected for the finite cutoff."}, "values": {"volume_Å3_per_atom": 23.02, "density_g_per_cm3": 3.54, "formation_energy_eV_per_atom": -0.322, "band_gap_eV": 1.43, "least_direct_gap_eV": 1.57, "magnetic_order": "none"}, "structure": {"cell": {"a": 6.871, "c": 7.319}, "sites": [["Pd", "3e", 0.5, 0, 0], ["P", "2d", "1/3", "2/3", 0.3346], ["S", "2d", "1/3", "2/3", 0.5977], ["S", "6i", 0.1783, 0.8217, 0.1867]], "relaxed_in": "rev-vdW-DF2", "starting_structure": "a measured one from the Crystallography Open Database", "before_relaxation": {"space_group": "P-3m1", "cell": {"a": 6.836, "c": 7.239}, "sites": [["Pd", "3e", 0.5, 0, 0], ["P", "2d", "1/3", "2/3", 0.3], ["S", "2d", "1/3", "2/3", 0.58], ["S", "6i", 0.174, 0.826, 0.177]]}}, "measured": ["Measured at an unlisted temperature: a = 6.836 Å and c = 7.239 Å (Bither et al., Journal of Solid State Chemistry 3, 300, 1971; COD 1527147). The relaxed volume is 2.1% larger. In the measured cell, the relaxed fractional coordinates put every atom within 0.25 Å of its measured place."], "notes_on_the_results": {"notes": ["Relaxed Pd₃P₂S₈: space group P-3m1, 13 atoms in the primitive cell, 23.02 Å³ per atom, 3.54 g/cm³", "Neighbours: Pd has 4 S at 2.35 Å [PdS₄ square, angles 85 to 95°]. P has 4 S (1 at 1.93 and 3 at 2.14 Å). S1 has 1 P at 1.93 Å. S2 has 1 P at 2.14 Å and 2 Pd at 2.35 Å. The shortest Pd–Pd distance is 3.44 Å.", "The strongest bonds, judged by their lengths, form layers, and the shortest contact between those is Pd–S at 3.55 Å.", "DFT ends in this structure both from the starting structure and from a learned potential's guess.", "Formation energy: −0.322 eV per atom, from fcc Pd (space group Fm-3m, ferromagnetic in rev-vdW-DF2, unlike the real metal), black P (space group Cmce; measured enthalpies start from red P or else from white P, which lies higher) and orthorhombic S₈ (space group Fddd).", "Magnetism: no moments survive from a start with parallel spins.", "Band gap (rev-vdW-DF2): 1.43 eV, indirect, from A to K. The least direct gap is 1.57 eV, at K."]}, "run_times": {"this_calculation": ["VASP, rev-vdW-DF2 single point, 2 runs (13 atoms, 18 k-points, spin-polarised, light settings): 61 to 78 s each on 16 vCPUs.", "The learned potential PET-OMat, finite-difference Hessian to precondition DFT's relaxation, 3 runs (13 atoms): 8 to 10 s each on 4 vCPUs (AMD EPYC), summing to 26 s.", "VASP, rev-vdW-DF2 relaxation, 3 runs (13 atoms): from 3.0 min (100 k-points, 3 steps) to 7.3 min (18 k-points, 7 steps) on 16 vCPUs, summing to 14 min.", "VASP, rev-vdW-DF2 single point with band energies (13 atoms, 48 k-points, bands at 59 k-points): 2.6 min on 16 vCPUs (Intel Xeon).", "Together these used 5.1 vCPU-hours."]}}